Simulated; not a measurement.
{"formula": "Nb2Ni2Al", "space_group": "Cmmm", "property": "optical response and colour of a metal", "method": {"name": "r²SCAN", "program": "dft", "known_error": "In our tests on 21 metals, its reflectance near 633 nm missed the measured one by 4 percentage points in the median, but by 19 to 28 in copper, TiN and AuAl₂, and in an earlier test by 38 in VN."}, "notes": ["The spectrum is that of independent particles, without local fields or spin–orbit coupling. The free electrons' damping isn't calculated, but taken as 0.1 eV. The transitions between bands are smeared by 0.1 eV, and their lifetimes, which would smooth peaks and dips, are left out.", "A reflectance is a flat surface's at normal incidence, and the colour is that of its mirror reflection in daylight. They and ε are means over polarisations. The film is free-standing and has that mean ε, and the sunlight is AM1.5G. The sphere is far smaller than the wavelength, and a value for a range is a mean over photon energy.", "The lowest plasmon is taken as the first energy at which ε₁ rises through zero with an ε₂ under 2, or under 5 if that zero is sharp. The strongest peak of energy loss can lie far higher. Over 8 eV ε₁ often grazes zero, so the plasmon can be many eV wide, and another zero could have counted. Its energy hasn't been tested against measurement."], "values": {"unscreened_plasma_energy_of_free_electrons_eV": 4.63, "least_unscreened_plasma_energy_over_polarisations_eV": 3.01, "polarisation_of_plasmon_and_onset": "along c", "lowest_plasmon_eV": 16.69, "interband_onset_eV": null, "reflectance_percent": {"450 nm": 57, "550 nm": 57, "633 nm": 57, "650 nm": 57}, "permittivity_at_633_nm": {"ε1": 3.8, "ε2": 27}, "interband_ε2": {"0.5 eV": 51, "0.75 eV": 41, "1 eV": 37, "1.25 eV": 33, "1.5 eV": 28, "2 eV": 27, "3 eV": 20, "5 eV": 10}, "colour_CIELAB": {"L*": 80, "a*": 0, "b*": 1, "C*": 1}, "sunlight_absorbed_by_an_opaque_piece_percent": 40, "daylight_through_a_10_nm_film_percent": 17, "width_of_hyperbolic_range_eV": 0.0, "absorption_of_a_small_sphere_in_water_um2_per_um3": {"400 to 700 nm": 11, "700 to 1350 nm": 4.3}, "mean_interband_ε2_from_800_to_2500_nm": 37}, "structure": {"cell": {"a": 4.14, "b": 12.512, "c": 2.747}, "sites": [["Nb", "4i", 0, 0.1224, 0], ["Ni", "4j", 0, 0.3039, 0.5], ["Al", "2c", 0.5, 0, 0.5]], "relaxed_in": "r²SCAN", "starting_structure": "a calculated one from the Alexandria database"}, "ground_state": {"method": "r²SCAN", "program": "dft", "energy_above_hull_meV_per_atom": 65, "magnetic_order": "none"}, "notes_on_the_results": {"notes": ["The free electrons' plasma energy is 4.63 eV (4.6 along a, 3.0 along b and 5.9 along c). The plasmon is given for light polarised along c, where the crystal conducts best. That polarisation's ε₁ first rises through zero at 1.33 eV, but with an ε₂ of 32 that is too damped to count as a plasmon. The lowest zero that is sharp, or has little loss, is the plasmon at 16.69 eV.", "For light polarised along c, the ε₂ of the transitions between bands is already over 1 at 0.3 eV, the lowest energy that is looked at, so no onset is given. A clear window, in which it stays under 1 just above the plasmon, is looked for only where the plasmon lies under 5 eV.", "At 633 nm, by axis, ε is 4.2 + 22i along a, 12 + 28i along b and −5.1 + 31i along c. Depending on the polarisation, it reflects 52% along a, 55% along b and 63% along c, a contrast of 11 points.", "The absorption of a small sphere of it in water has no strong, clear peak between 0.5 and 5 eV, but rises to 51 μm² per μm³ by 5 eV. The sphere's plasmon needs ε₁ near −3.5 and a small ε₂.", "From 0.43 eV to 1.67 eV, ε₁ is negative for one polarisation and positive for another, and that is the widest of several such stretches. But to count as hyperbolic it has to be larger in size than ε₂ in both, and no such range is 0.05 eV wide. Within that stretch it comes nearest at 0.90 eV, where ε is −10 + 45i along a, 14 + 40i along b and −14 + 36i along c."]}, "run_times": {"this_property": ["r²SCAN single point with independent-particle optics (5 atoms, 864 k-points, 432-point k-mesh for the optics, 77 bands, k·p interpolation between the k-points): 87 s on 4 vCPUs (Intel Xeon)."]}}